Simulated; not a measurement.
{"formula": "Y2Rh2Cu", "space_group": "C2/c", "property": "electric field gradients and quadrupole couplings", "method": {"name": "r²SCAN", "program": "dft", "known_error": "In our tests on 74 crystals, 83 quadrupole couplings of various elements lay typically 10% from the measured ones, and within 25% four times in five, though small ones can be far off."}, "notes": ["The gradients are for atoms at rest. Vzz is the tensor's principal value of largest size. A coupling is the size of eQVzz/h, for the isotope's tabulated quadrupole moment Q (Stone, IAEA, INDC(NDS)-0833, 2021)."], "caution": "Some of these results are doubtful; see the notes after them.", "values": {"sites": {"Y": {"Vzz_1e21_V_per_m2": 6.2, "asymmetry": 0.39}, "Rh": {"Vzz_1e21_V_per_m2": -13.7, "asymmetry": 0.87}, "Cu": {"Vzz_1e21_V_per_m2": -3.83, "asymmetry": 0.58, "Vzz_axis": "towards a neighbouring Rh", "isotope": "63Cu", "quadrupole_coupling_size_MHz": 20.4, "highest_NQR_line_MHz": 10.7}}}, "structure": {"cell": {"a": 9.943, "b": 5.305, "c": 7.587, "beta": 106.42}, "sites": [["Y", "8f", 0.147, 0.1443, 0.151], ["Rh", "8f", 0.1292, 0.3622, 0.5061], ["Cu", "4e", 0, 0.6699, 0.25]], "relaxed_in": "r²SCAN", "starting_structure": "a calculated one from the Alexandria database"}, "ground_state": {"method": "r²SCAN", "program": "dft", "energy_above_hull_meV_per_atom": 53, "magnetic_order": "none"}, "notes_on_the_results": {"notes": ["By Löwdin's projections, Cu's d orbitals hold 9.71 electrons, and dxy + dx²−y² − (dxz + dyz)/2 − dz² is +0.04, with z along the axis of Vzz. These counts move charge from anions to cations, so they compare only between sites with like neighbours, and to about 0.03 electron. A positive imbalance makes Vzz more positive, but uneven p orbitals, which aren't counted, often outweigh it.", "At Y and Rh, a coarser mesh of k-points may change the gradient by up to a quarter, or by 0.04 × 10²¹ V/m² where it is small.", "Where the asymmetry is near 1, Vzz's sign and axis say little.", "The remaining notes are on the crystal's structure and ground state.", "Another structure of this formula, one from Alexandria in space group Immm, lies 26 meV per atom below the crystal."]}, "run_times": {"this_property": ["r²SCAN single point with electric field gradients, 2 runs (10 atoms): 31 s (1,152 k-points) and 33 s (2,304 k-points) on 16 vCPUs.", "r²SCAN single point (10 atoms, 480 k-points): 15 s on 16 vCPUs (AMD EPYC).", "Together these used 21 vCPU-minutes."]}}